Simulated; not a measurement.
{"formula": "GdPaMn4Si4", "space_group": "P4/mmm", "property": "plasma frequency and Fermi velocity", "method": {"name": "r²SCAN", "program": "The DFT code and BoltzTraP2 26.3.1", "known_error": "In our tests on 28 metals, its plasma frequencies missed the measured ones by 13% in the median and were mostly too high, most of all in the magnets Fe and FeSn, at 1.7 and 2.6 times the measured."}, "notes": ["BoltzTraP2 interpolated the bands from 560 irreducible k-points. The sums over the Fermi surface are at 300 K, without spin–orbit coupling. The plasma frequency is Drude's, unscreened. All electrons are taken to have one mean free path λ, which isn't calculated. Correlations that make electrons heavier are left out.", "In reality an actinide's 5f bands are much changed by spin–orbit coupling and by correlation, which are left out, so these figures are only a rough guide wherever those bands reach the Fermi level.", "These are the figures of the magnetic order that is given, and can change much with that order.", "The remaining notes are on the crystal's structure and ground state.", "Few compounds of Pa have been made, so a missing competing phase is likelier than usual.", "DFT can miss strong correlation in the 5f bands of protactinium, so the real states at the Fermi level may be quite different.", "r²SCAN can give a metal moments that are too large, or that the real one lacks, and can choose the wrong order.", "r²SCAN's large moments on Mn made several metals' volumes over 5% too large in our tests."], "caution": "The crystal's structure or ground state is in some doubt; see the notes after the results.", "structure": {"cell": {"a": 3.964, "c": 10.611}, "sites": [["Gd", "1a", 0, 0, 0], ["Pa", "1d", 0.5, 0.5, 0.5], ["Mn", "4i", 0, 0.5, 0.2525], ["Si", "2g", 0, 0, 0.3887], ["Si", "2h", 0.5, 0.5, 0.1162]], "relaxed_in": "r²SCAN", "starting_structure": "a calculated one, made by putting other elements into a structure from the Materials Project or the Crystallography Open Database and relaxing it with the learned potential PET-OMat"}, "values": {"plasma_frequency_eV": 2.18, "rms_fermi_velocity_1e5_m_per_s": 2.38, "resistivity_times_mean_free_path_1e-16_ohm_m2": 26.0, "lowest_plasma_frequency_eV": 2.04, "highest_plasma_frequency_eV": 2.25, "resistivity_times_mean_free_path_along_best_axis_1e-16_ohm_m2": 23.8, "resistivity_times_mean_free_path_along_worst_axis_1e-16_ohm_m2": 31.6, "spin_polarisation_of_current_percent": -2}, "ground_state": {"method": "r²SCAN", "program": "dft", "energy_above_hull_meV_per_atom": 0, "magnetic_order": "ferrimagnetic", "kind_of_order_is_decided_in_this_method": false}, "notes_on_the_results": {"notes": ["The plasma frequency is 2.25 eV in the ab plane and 2.04 along c, with a root mean square of 2.18.", "The resistivity times λ is 23.8 × 10⁻¹⁶ Ω m² in the ab plane and 31.6 along c, with a harmonic mean of 26.0.", "The mean plasma frequency is 1.52 eV for the majority spin and 1.56 eV for the minority spin, which add in squares. In these sums the two spins have 0.26 and 0.27 states per eV and atom, with root-mean-square velocities of 2.37 and 2.40 × 10⁵ m/s. With one relaxation time, the current's spin polarisation is 2%, in favour of the minority spin.", "The remaining notes are on the crystal's structure and ground state.", "The magnetic order is undecided, since most of the net moment is that of Gd spins, alone or in chains or layers, on which the other spins' couplings largely cancel, and no order was obtained that differs only in that these alternate."]}, "run_times": {"this_property": ["r²SCAN single point with band energies, 5 runs (10 atoms, 648 k-points, spin-polarised): from 26 s (bands at 231 k-points) to 57 s (bands at 560 k-points) on 16 vCPUs (Intel Xeon), summing to 3.0 min.", "BoltzTraP2, band interpolation and Boltzmann transport, 3 runs (10 atoms): from 4 s (15 bands, 98 irreducible k-points) to 6 s (14 bands, 560 irreducible k-points) on 4 vCPUs (AMD EPYC), summing to 14 s.", "Together these used 49 vCPU-minutes."]}}